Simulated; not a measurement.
{"material": "amorphous Al₄₆B₃₀Si₂₄ oxynitride with 36% N", "family": "silicate glasses and oxynitrides", "design": {"base": "Al", "second": "Si", "second_percent": 24, "third": "B", "third_percent": 30, "fourth": null, "fourth_percent": 0, "nitrogen": 36}, "nominal_atomic_percent": {"Al": 19.39, "B": 12.64, "N": 20.83, "O": 37.03, "Si": 10.11}, "method": "One cell of this glass, which learned potentials quenched from the melt and DFT then relaxed. One cell's values scatter about the glass's. Springs kept the hot anions from pairing. So fast a quench leaves more disorder than a real glass has, and the composition may really crystallise or unmix. VASP then calculated the cells in r²SCAN+rVV10 at one k-point, without spin. A cell counts as relaxed if no force is over 0.15 eV/Å. A learned potential proposes how the ions follow a strain or a field, and directions in which it slides are pinned. That can leave one cell's modulus a fifth too high. The moduli are Voigt's averages, an upper bound. Neighbours are counted within 1.32 times the cation's usual distance to its three nearest anions, and their means are over the cations. The mean bond length averages each kind of bond's median. The formation energy is from the elements' crystals and molecules, whose runs had their own cutoff and k-meshes, with no correction. The electrons' responses are plain r²SCAN's. The spectrum is of independent electrons on a finer mesh, with the empty bands raised by HSE06's shift. Tauc's line is fitted where α is 30,000 to 200,000 per cm, and no gap is given where it ends well below the cells' lowest transitions. The index is at 633 nm, from ε∞ in a finite field, with that spectrum's dispersion.", "check_against_measurements": {"summary": "Against measurements on dense films and bulk glasses of oxides and oxynitrides, this method's mean error, and its root-mean-square error in a change, were: density 1% low and 5% (45 cases); Young's modulus 18% low and 21% (29 cases); index 1% high and 3% (34 cases); dielectric constant κ 3% low and 37% (76 cases); Tauc gap 13% low and 23% (31 cases, and 1 with no value). Over amorphous materials of all sorts, they were 1% high and 2% for 50 bond lengths, and 1% high and 13% for 53 coordination numbers. No formation energy or thermal conductivity was compared.", "properties": {"density": {"bar": "met", "least_change_taken_as_resolved": "12%"}, "Young's modulus": {"bar": "missed, with an error in a change of 21% (23% among films), against a bar of 11% and 64% for predicting no change", "least_change_taken_as_resolved": "26%"}, "refractive index": {"bar": "missed, with an error in a change of 4.1% among films, against a bar of 3.5% and 19% for predicting no change", "least_change_taken_as_resolved": "7%"}, "dielectric constant κ": {"bar": "missed, with an error in a change of 37% (45% among films), against a bar of 15% and 90% for predicting no change", "least_change_taken_as_resolved": "57%"}, "Tauc gap": {"bar": "missed, with an error in a change of 23%, against a bar of 9% and 39% for predicting no change", "least_change_taken_as_resolved": "26%"}, "mean bond length": {"bar": "missed, with an error in a change of 2.7% among films, against a bar of 2% and 22% for predicting no change", "least_change_taken_as_resolved": "4%"}, "mean coordination number": {"bar": "missed, with an error in a change of 13% (15% among films), against a bar of 10% and 69% for predicting no change", "least_change_taken_as_resolved": "17%"}}}, "caution": "Some of these results are doubtful; see the notes after them.", "atoms_in_the_cell": {"Al": 20, "B": 13, "N": 21, "O": 38, "Si": 10}, "density_g_per_cm3": 2.545, "youngs_modulus_gpa": 107.988, "mean_coordination": 3.744, "mean_bond_length_angstrom": 1.696, "formation_energy_ev_per_atom": -2.201, "static_dielectric_constant": 6.527, "refractive_index": 1.705, "tauc_gap_ev": 4.941, "bulk_modulus_gpa": 78.036, "shear_modulus_gpa": 42.536, "electronic_dielectric_constant": 2.847, "hse06_gap_between_levels_at_gamma_ev": 4.32, "failures": [], "structure_from_the_learned_potential": {"cubic_cell_side_angstrom": 10.728, "positions_angstrom": {"Al": [[8.268, 6.683, 9.668], [4.473, 5.047, 3.342], [8.221, 8.864, 6.81], [10.129, 4.194, 9.105], [4.341, 10.062, 3.568], [10.22, 6.465, 2.836], [6.297, 0.582, 5.774], [0.278, 7.738, 0.472], [4.102, 9.601, 7.86], [5.865, 7.431, 0.081], [7.693, 9.597, 4.089], [6.237, 10.451, 1.359], [1.204, 3.01, 2.967], [7.996, 2.097, 8.386], [6.927, 4.521, 10.141], [0.088, 8.252, 8.581], [1.719, 1.087, 5.457], [4.127, 2.06, 1.797], [1.019, 1.881, 0.636], [4.251, 4.869, 6.737]], "B": [[2.879, 9.441, 5.417], [9.938, 0.956, 2.881], [5.745, 2.72, 8.075], [5.997, 2.092, 10.548], [4.169, 1.108, 6.181], [5.913, 9.993, 9.501], [3.22, 2.779, 7.27], [1.964, 6.123, 4.187], [1.888, 4.951, 7.833], [0.276, 4.229, 0.832], [1.828, 5.815, 1.978], [4.71, 2.985, 4.497], [1.312, 3.624, 5.785]], "N": [[6.569, 2.869, 9.358], [2.717, 5.52, 3.095], [7.383, 9.42, 2.302], [0.029, 1.732, 2.19], [3.234, 8.569, 6.352], [2.742, 10.465, 4.58], [8.018, 10.583, 5.999], [8.541, 5.811, 3.272], [7.572, 7.074, 0.843], [4.927, 1.769, 5.14], [2.234, 3.856, 6.926], [6.294, 6.144, 9.522], [0.574, 4.886, 1.977], [2.934, 1.487, 6.794], [8.144, 7.955, 5.184], [0.158, 3.376, 10.57], [9.184, 0.269, 3.734], [9.942, 7.965, 1.874], [1.586, 2.783, 4.684], [4.488, 3.306, 7.758], [1.815, 6.99, 1.217]], "O": [[7.128, 4.458, 1.143], [4.566, 4.289, 5.031], [6.722, 1.072, 0.339], [5.96, 9.249, 10.708], [5.176, 8.232, 8.278], [7.107, 10.074, 8.747], [7.691, 7.475, 7.941], [0.775, 5.073, 8.518], [4.662, 3.197, 3.092], [8.63, 4.938, 9.622], [1.652, 0.734, 10.319], [4.823, 10.657, 9.182], [2.964, 9.353, 0.544], [5.913, 5.903, 2.953], [0.827, 7.574, 7.192], [2.395, 2.497, 1.707], [10.023, 7.117, 9.731], [0.726, 9.026, 10.071], [2.572, 6.212, 5.418], [9.237, 3.313, 7.763], [9.476, 9.323, 8.108], [8.766, 9.41, 10.689], [4.382, 7.065, 0.792], [9.065, 0.993, 9.172], [4.865, 10.726, 6.671], [8.39, 5.127, 5.903], [6.63, 1.995, 7.217], [0.086, 0.633, 5.951], [8.889, 2.428, 5.394], [4.749, 0.416, 2.179], [0.69, 6.574, 4.088], [2.513, 9.613, 8.567], [2.878, 6.005, 7.775], [5.95, 10.076, 4.425], [0.086, 4.295, 5.88], [3.765, 8.551, 2.86], [5.557, 6.024, 6.811], [4.845, 2.567, 0.32]], "Si": [[3.254, 8.003, 1.429], [8.427, 8.523, 1.367], [2.106, 9.964, 10.054], [7.28, 5.778, 2.068], [8.64, 10.19, 9.301], [9.325, 0.791, 5.361], [8.239, 6.352, 4.826], [9.315, 3.787, 6.148], [6.072, 6.921, 8.029], [2.304, 7.217, 6.697]]}}, "structure_relaxed_by_dft": {"cubic_cell_side_angstrom": 10.672, "positions_angstrom": {"Al": [[8.24, 6.643, 9.615], [4.511, 5.039, 3.314], [8.173, 8.802, 6.772], [10.068, 4.151, 9.061], [4.308, 10.026, 3.554], [10.222, 6.457, 2.872], [6.264, 0.601, 5.733], [0.29, 7.697, 0.471], [4.073, 9.556, 7.787], [5.848, 7.362, 0.107], [7.633, 9.533, 4.074], [6.189, 10.39, 1.351], [1.152, 3.007, 2.957], [7.947, 2.075, 8.322], [6.881, 4.484, 10.103], [0.118, 8.239, 8.535], [1.693, 1.1, 5.437], [4.095, 2.068, 1.775], [1.028, 1.853, 0.634], [4.175, 4.891, 6.655]], "B": [[2.822, 9.396, 5.369], [9.857, 0.916, 2.844], [5.709, 2.739, 8.0], [5.944, 2.073, 10.47], [4.137, 1.116, 6.143], [5.852, 9.916, 9.446], [3.192, 2.794, 7.235], [2.035, 6.086, 4.172], [1.859, 4.942, 7.828], [0.271, 4.206, 0.837], [1.848, 5.769, 1.967], [4.701, 2.978, 4.45], [1.261, 3.636, 5.768]], "N": [[6.525, 2.85, 9.291], [2.759, 5.499, 3.069], [7.329, 9.358, 2.289], [0.005, 1.706, 2.169], [3.221, 8.521, 6.285], [2.702, 10.429, 4.541], [7.966, 10.516, 5.982], [8.563, 5.755, 3.253], [7.567, 7.017, 0.841], [4.885, 1.757, 5.083], [2.184, 3.856, 6.91], [6.248, 6.098, 9.47], [0.59, 4.85, 1.991], [2.914, 1.494, 6.767], [8.05, 7.902, 5.145], [0.163, 3.345, 10.523], [9.113, 0.221, 3.704], [9.916, 7.939, 1.89], [1.536, 2.795, 4.671], [4.458, 3.337, 7.702], [1.824, 6.939, 1.197]], "O": [[7.022, 4.428, 1.166], [4.546, 4.273, 4.99], [6.676, 1.06, 0.332], [5.92, 9.167, 10.652], [5.152, 8.207, 8.222], [7.055, 10.035, 8.702], [7.66, 7.425, 7.908], [0.745, 5.077, 8.507], [4.698, 3.2, 3.037], [8.584, 4.896, 9.608], [1.751, 0.741, 10.273], [4.757, 10.596, 9.148], [3.037, 9.244, 0.489], [5.994, 5.904, 3.082], [0.809, 7.524, 7.133], [2.373, 2.495, 1.725], [9.982, 7.099, 9.683], [0.734, 9.009, 10.045], [2.638, 6.133, 5.426], [9.169, 3.297, 7.703], [9.427, 9.28, 8.061], [8.728, 9.371, 10.642], [4.413, 6.935, 0.885], [9.029, 1.0, 9.126], [4.846, 0.006, 6.634], [8.233, 5.066, 5.851], [6.594, 2.007, 7.136], [0.075, 0.613, 5.924], [8.831, 2.409, 5.321], [4.705, 0.426, 2.162], [0.777, 6.583, 4.09], [2.476, 9.516, 8.486], [2.87, 5.996, 7.78], [5.906, 10.03, 4.398], [0.036, 4.325, 5.846], [3.749, 8.506, 2.859], [5.511, 6.021, 6.742], [4.782, 2.547, 0.276]], "Si": [[3.264, 7.922, 1.433], [8.4, 8.479, 1.375], [2.144, 9.9, 9.993], [7.291, 5.74, 2.075], [8.593, 10.141, 9.254], [9.262, 0.767, 5.321], [8.09, 6.294, 4.77], [9.221, 3.772, 6.091], [6.032, 6.879, 7.985], [2.3, 7.177, 6.671]]}}, "notes_on_the_results": {"known_limit": "Over the 6 cells of amorphous Al₄₆B₃₀Si₂₄ oxynitride with 36% N, 8 of the 76 B atoms have only two neighbours. The learned potential's fast quench often leaves such atoms, so boron's coordination here, and the properties that depend on it, needn't be a real glass's."}, "run_times": ["melt and quench on the learned potential PET-MAD-S 1.6 (with VASP's single points, to correct its pressure), 6 runs (97 to 102 atoms): 7,514 to 8,018 s each on 4 vCPUs (AMD EPYC).", "r²SCAN+rVV10 relaxation in VASP, 6 runs (97 to 102 atoms): 140 to 540 s each on 16 vCPUs (AMD EPYC).", "r²SCAN response to a field in VASP, 4 runs (100 to 102 atoms): 583 to 1,070 s each on 16 vCPUs (AMD EPYC, Intel Xeon).", "r²SCAN+rVV10 force constants in VASP, 4 runs (100 to 102 atoms): 347 to 614 s each on 16 vCPUs (AMD EPYC, Intel Xeon).", "r²SCAN+rVV10 elastic constants in VASP, 6 runs (97 to 102 atoms): 541 to 1,035 s each on 16 vCPUs (AMD EPYC, Intel Xeon).", "HSE06 levels in VASP, 4 runs (100 to 102 atoms): 114 to 140 s each on 16 vCPUs (AMD EPYC).", "r²SCAN optical spectrum in VASP, 4 runs (100 to 102 atoms): 359 to 629 s each on 16 vCPUs (AMD EPYC)."]}